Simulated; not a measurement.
{"formula": "C13H13ClCuN2O2", "space_group": "P-1", "property": "Bader charges", "method": {"name": "r²SCAN+rVV10, with Bader's analysis of the density", "program": "our DFT code", "known_error": "In our tests on over 100 crystals, our DFT code's and VASP's mean charges of an element differed by 0.01 e in the median, and by about 0.3 e at most, in perchlorates, where our DFT code's match a calculation with all the electrons."}, "notes": ["Sites are numbered by element in the order of the structure's list, and are given only where an element's atoms differ by 0.05 e or more.", "A Bader charge is not an oxidation state: in a salt it's usually smaller, and in an alloy it also counts how the atoms share the space.", "Our own script averages the atoms' charges, and gives any maximum of the density on a bond between two like atoms of a non-metal or metalloid to those atoms.", "The remaining notes are on the crystal's structure and ground state.", "r²SCAN binds monovalent Cu in oxides too weakly against divalent Cu and the metal, by about 0.1 eV for each Cu atom in our test against measurement. So it makes Cu₂O unstable against CuO and Cu, though the real one is stable. r²SCAN binds monovalent Cu in halides too weakly against divalent Cu and the metal, by 0.3 to 0.5 eV for each Cu atom in our tests against measurement. So it makes the real CuCl, CuBr and CuI unstable, and halides with less Cu too stable.", "Without a U, the gap in r²SCAN+rVV10 of a compound with moments on an open d shell can be several times too narrow.", "r²SCAN+rVV10 can choose the wrong magnetic order, or give one to a crystal that really has none."], "caution": "The crystal's structure or ground state is in some doubt; see the notes after the results.", "values": {"mean_charges_e": {"N": -1.33, "H": 0.12, "Cu": 1.07, "C": 0.24, "O": -1.19, "Cl": -0.65}, "charges_of_unlike_sites_e": {"H1": 0.09, "H2": 0.12, "H3": 0.12, "H4": 0.09, "H5": 0.15, "H6": 0.02, "H7": 0.09, "H8": 0.08, "H9": 0.06, "H10": 0.02, "H11": 0.07, "H12": 0.62, "H13": 0.01, "C1": -0.01, "C2": 0.56, "C3": -0.02, "C4": -0.01, "C5": 0.5, "C6": 0.66, "C7": 0.4, "C8": 0.68, "C9": -0.05, "C10": -0.05, "C11": -0.03, "C12": -0.04, "C13": 0.5}, "mean_basin_volumes_Å3": {"N": 11.7, "H": 6.0, "Cu": 11.9, "C": 9.7, "O": 15.3, "Cl": 33.1}}, "structure": {"cell": {"a": 6.734, "b": 9.023, "c": 10.279, "alpha": 99.89, "beta": 98.43, "gamma": 92.45}, "sites": [["N", "2i", 0.1505, 0.346, 0.239], ["N", "2i", 0.2233, 0.4245, 0.0211], ["H", "2i", 0.0554, 0.1457, 0.47], ["H", "2i", 0.0981, 0.4085, 0.4318], ["H", "2i", 0.095, 0.9313, 0.2846], ["H", "2i", 0.1653, -0.0063, 0.0684], ["H", "2i", 0.2273, 0.1989, 0.9278], ["H", "2i", 0.262, -0.0152, 0.6107], ["H", "2i", 0.2872, 0.3233, 0.7631], ["H", "2i", 0.354, 0.8798, 0.9193], ["H", "2i", 0.3763, 0.4962, 0.6123], ["H", "2i", 0.4027, 0.1554, 0.6058], ["H", "2i", 0.4043, 0.7714, 0.6921], ["H", "2i", 0.4533, 0.8499, 0.1761], ["H", "2i", 0.5255, 0.9873, 0.6143], ["Cu", "2i", 0.2058, 0.5491, 0.1919], ["C", "2i", 0.088, 0.1652, 0.3741], ["C", "2i", 0.111, 0.3134, 0.3541], ["C", "2i", 0.1072, 0.0479, 0.2711], ["C", "2i", 0.1468, 0.0821, 0.1503], ["C", "2i", 0.1658, 0.2322, 0.1366], ["C", "2i", 0.2072, 0.2805, 0.0154], ["C", "2i", 0.2671, 0.5054, 0.9251], ["C", "2i", 0.285, 0.6636, 0.9733], ["C", "2i", 0.3004, 0.4445, 0.796], ["C", "2i", 0.3364, 0.7586, 0.8865], ["C", "2i", 0.3501, 0.5408, 0.7126], ["C", "2i", 0.3659, 0.697, 0.7583], ["C", "2i", 0.4033, 0.0523, 0.6486], ["O", "2i", 0.2551, 0.7153, 0.0964], ["O", "2i", 0.4241, 0.0837, 0.7901], ["Cl", "2i", 0.2011, 0.6898, 0.3882]], "relaxed_in": "r²SCAN+rVV10", "starting_structure": "a measured one from the Crystallography Open Database"}, "ground_state": {"method": "r²SCAN+rVV10", "program": "our DFT code", "energy_above_hull_meV_per_atom": 229, "magnetic_order": "antiferromagnetic", "kind_of_order_is_decided_in_this_method": false}, "notes_on_the_results": {"notes": ["The remaining notes are on the crystal's structure and ground state.", "Its volume ends 7% smaller than in the measured structure from which it began. The calculation leaves out thermal and zero-point expansion.", "The magnetic order is undecided, since the lowest states are too close to rank with confidence."]}, "run_times": {"this_property": ["Our DFT code, r²SCAN+rVV10 single point with Bader charges (64 atoms, 72 k-points, spin-polarised): 6.8 min on 16 vCPUs (Intel Xeon)."]}}